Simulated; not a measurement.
{"formula": "Gd2Te4SO14", "space_group": "P-1", "property": "effective masses", "method": {"name": "r²SCAN without spin–orbit coupling or phonons, as the bare bands' conductivity masses, averaged over each edge's carriers at 300 K", "program": "The DFT code and BoltzTraP2 26.3.1", "known_error": "We have no test on magnets or on bands as narrow as its holes', whose masses depend strongly on the functional, and whose real carriers often hop as small polarons."}, "notes": ["A carrier's mass is the harmonic mean over directions.", "The distance to the next band is the least at one k-point, among the states within 0.1 eV of the edge.", "A density-of-states mass is that of one band with both spins which would hold as many carriers.", "Spin–orbit coupling on its heavy atoms can change the masses markedly.", "The moments are held in their order, which a real crystal may have lost at 300 K. Another order, even of nearly the same energy, can halve or double a heavy mass.", "Coordinates of k are in the reciprocal axes of the conventional cell.", "The remaining notes are on the crystal's structure and ground state.", "The gap in r²SCAN is typically 20 to 30% too narrow, by our tests.", "r²SCAN can choose the wrong magnetic order, or give one to a crystal that really has none."], "caution": "Some of these results are doubtful; see the notes after them.", "values": {"electron_mass_mₑ": 2.4, "electron_masses_by_direction_mₑ": {"at 2° from [01−1]": 1.2, "at 14° from [111]": 3.4, "at 28° from [1−1−1]": 9.0}, "electron_density_of_states_mass_mₑ": 3.5, "effective_density_of_conduction_states_at_300_K_per_cm3": 1.6e+20, "conduction_bottom_at": "near k = (−0.37, 0.17, 0.22)", "distance_to_the_next_conduction_band_of_its_spin_eV": 0.11, "distance_to_the_conduction_bottom_of_the_other_spin_eV": 0.02, "hole_mass_mₑ": 6.1, "hole_masses_by_direction_mₑ": {"at 6° from a": 3.0, "at 11° from b": 11, "at 11° from the normal to the ab plane": 16}, "hole_density_of_states_mass_mₑ": 7.7, "effective_density_of_valence_states_at_300_K_per_cm3": 5.3e+20, "valence_top_at": "zone-boundary point k = (0.5, 0, 0.5)", "distance_to_the_next_valence_band_of_its_spin_eV": 0.0, "distance_to_the_valence_top_of_the_other_spin_eV": 0.02}, "structure": {"cell": {"a": 6.893, "b": 9.419, "c": 10.004, "alpha": 90.07, "beta": 72.78, "gamma": 88.22}, "sites": [["Gd", "2i", 0.1324, 0.197, 0.4189], ["Gd", "2i", 0.2594, 0.9761, 0.7198], ["Te", "2i", 0.1261, 0.2523, 0.0432], ["Te", "2i", 0.2599, 0.8933, 0.2153], ["Te", "2i", 0.4281, 0.6371, 0.8592], ["Te", "2i", 0.4432, 0.6951, 0.458], ["S", "2i", 0.0213, 0.4541, 0.7169], ["O", "2i", 0.0193, 0.9222, 0.3661], ["O", "2i", 0.0344, 0.3823, 0.5832], ["O", "2i", 0.0828, 0.1221, 0.1921], ["O", "2i", 0.0879, 0.4057, 0.2794], ["O", "2i", 0.09, 0.6293, 0.1621], ["O", "2i", 0.1822, 0.1157, 0.9045], ["O", "2i", 0.2197, 0.8051, 0.5629], ["O", "2i", 0.2304, 0.4791, 0.7228], ["O", "2i", 0.2254, 0.7804, 0.8864], ["O", "2i", 0.3671, 0.1631, 0.5599], ["O", "2i", 0.3895, 0.7317, 0.2813], ["O", "2i", 0.3987, 0.0238, 0.2913], ["O", "2i", 0.4207, 0.2543, 0.0451], ["O", "2i", 0.4453, 0.3137, 0.3258]], "relaxed_in": "r²SCAN", "starting_structure": "a measured one from the Crystallography Open Database"}, "ground_state": {"method": "r²SCAN", "program": "dft", "energy_above_hull_meV_per_atom": 0, "magnetic_order": "ferrimagnetic", "kind_of_order_is_decided_in_this_method": false}, "notes_on_the_results": {"notes": ["HSE06 puts the conduction bottom at zone-boundary point k = (0.5, 0.5, 0.5), so the electrons' masses may differ from these.", "The remaining notes are on the crystal's structure and ground state.", "The magnetic order is undecided, since the lowest states are too close to rank with confidence. Its opposed Gd moments are equal, as in an antiferromagnet, and it counts as ferrimagnetic only because no symmetry relates their sites."]}, "run_times": {"this_property": ["r²SCAN single point with band energies, 10 runs (42 atoms, 72 k-points, spin-polarised): from 64 s (bands at 2 k-points) to 3.4 min (bands at 160 k-points) on 16 vCPUs (AMD EPYC), summing to 26 min.", "BoltzTraP2, band interpolation and Boltzmann transport (42 atoms, 25 bands, 568 irreducible k-points): 13 s on 4 vCPUs (AMD EPYC).", "Together these used 6.9 vCPU-hours."]}}